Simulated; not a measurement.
{"formula": "Zr2SnP", "space_group": "R3m", "property": "orbital make-up of the electronic states", "method": {"name": "r²SCAN, with Löwdin's projections of the states", "program": "our DFT code", "known_error": "In our tests on 61 crystals, our DFT code and VASP agreed within 0.05 eV on a centre and 1 point on a share nine times in ten, but another choice of orbitals often changes a share by 10 to 60% of itself, and typically moves a centre by 0.1 eV, or by 0.3 for an early metal's d and 0.7 for a metal's p."}, "notes": ["Our DFT code projects the states on free atoms' orbitals, made orthogonal by Löwdin's method, and our own script averages over energy, so counts and shares are approximate.", "A shell's centre is the mean energy of the middle 80% of its filled states, over all its element's atoms, and its marks are the means around their 10% and 90% points. Its count includes its share of the bonds, so a formally empty shell has one too.", "Energies are from the Fermi level, and states are counted down to −17 eV. A shell may have gaps between its marks, so its centre is a mean and needn't be a level. Weight in a distant band can pull a mark far out, and the centre too.", "Densities of states are of both spins, and are converged to about 5%, except beside narrow peaks and in dips. Those at the Fermi level are averaged over about 0.1 eV, so beside a steep edge they take in its tail.", "The rest of the states lies in shells that aren't named, such as most elements' outer s, or in no orbital, as between the atoms. Most metals' empty p shells aren't projected on, so their neighbours' counts and shares take in part of that weight.", "These states are calculated without spin–orbit coupling, which would split Sn 5p."], "structure": {"cell": {"a": 3.626, "c": 22.366}, "sites": [["Zr", "3a", 0, 0, 0], ["Zr", "3a", 0, 0, 0.2013], ["Sn", "3a", 0, 0, 0.4326], ["P", "3a", 0, 0, 0.6009]], "relaxed_in": "r²SCAN", "starting_structure": "a calculated one from the Alexandria database"}, "values": {"filled_shells": {"Zr 4d": {"electrons_per_atom": 3.2, "centre_eV": -2.64, "lower_mark_eV": null, "upper_mark_eV": -0.5}, "Sn 5s": {"electrons_per_atom": 1.4, "centre_eV": -7.56, "lower_mark_eV": -9.0, "upper_mark_eV": -4.7}, "Sn 5p": {"electrons_per_atom": 2.8, "centre_eV": -2.58, "lower_mark_eV": -5.6, "upper_mark_eV": -1.0}, "P 3p": {"electrons_per_atom": 3.6, "centre_eV": -4.27, "lower_mark_eV": -5.4, "upper_mark_eV": -3.0}}, "states_at_the_fermi_level_per_eV_per_atom": 0.46, "mean_states_per_eV_per_atom_in_ranges_from_the_fermi_level": {"−1.5 to 0 eV": 0.47, "−0.3 to 0 eV": 0.43, "0 to 0.3 eV": 0.53, "0 to 1.5 eV": 0.6}, "shares_at_the_fermi_level_percent": {"Zr 4d": 76, "Sn 5p": 17, "P 3p": 2, "the rest": 5}, "states_at_the_fermi_level_per_eV_per_atom_of_its_element": {"Zr 4d": 0.7, "Sn 5s": 0.009, "Sn 5p": 0.31, "P 3p": 0.041}}, "ground_state": {"method": "r²SCAN", "program": "our DFT code", "energy_above_hull_meV_per_atom": 66, "magnetic_order": "none"}, "notes_on_the_results": {"notes": ["Part of Zr 4d lies far down, among the s bands, which pull its lower mark down to −6.9 eV, so that isn't given as a value.", "Within 1.5 eV of the Fermi level the density of states, per eV and atom and averaged over about 0.1 eV, is highest (0.68) at +1.15 eV. Within 1.5 eV of the Fermi level it is lowest (0.35) at −0.90 eV."]}, "run_times": {"this_property": ["Our DFT code, r²SCAN single point with density of states (4 atoms, 11×11×11 k-mesh, 21×21×21 k-mesh for the density of states): 25 s on 16 vCPUs (AMD EPYC)."]}}